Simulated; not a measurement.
{"formula": "RbNbBr6", "space_group": "F-43m", "property": "orbital make-up of the electronic states", "method": {"name": "r²SCAN+rVV10, with Löwdin's projections of the states", "program": "our DFT code", "known_error": "In our tests on 61 crystals, our DFT code and VASP agreed within 0.05 eV on a centre and 1 point on a share nine times in ten, but another choice of orbitals often changes a share by 10 to 60% of itself, and typically moves a centre by 0.1 eV, or by 0.3 for an early metal's d and 0.7 for a metal's p."}, "notes": ["Our DFT code projects the states on free atoms' orbitals, made orthogonal by Löwdin's method, and our own script averages over energy, so counts and shares are approximate.", "A shell's centre is the mean energy of the middle 80% of its filled states, over all its element's atoms, and its marks are the means around their 10% and 90% points. Its count includes its share of the bonds, so a formally empty shell has one too.", "Energies are from the valence-band top, and states are counted down to −17 eV. A shell may have gaps between its marks, so its centre is a mean and needn't be a level. Weight in a distant band can pull a mark far out, and the centre too.", "The shares of the highest filled and the lowest empty state are means over any states that are degenerate with them. Those within 0.3 eV can differ, since a flatter band nearby can outweigh that state.", "The rest of the states lies in shells that aren't named, such as most elements' outer s, or in no orbital, as between the atoms. Most metals' empty p shells aren't projected on, so their neighbours' counts and shares take in part of that weight.", "These states are calculated without spin–orbit coupling, which would split Br 4p and Rb 4p.", "The remaining notes are on the crystal's structure and ground state.", "The gap of a halide in r²SCAN+rVV10 is typically 25 to 35% too narrow, by our tests."], "caution": "The crystal's structure or ground state is in some doubt; see the notes after the results.", "values": {"filled_shells": {"Rb 4p": {"electrons_per_atom": 6.0, "centre_eV": -9.52, "lower_mark_eV": -9.6, "upper_mark_eV": -9.5}, "Nb 4d": {"electrons_per_atom": 3.6, "centre_eV": null, "lower_mark_eV": null, "upper_mark_eV": -2.4}, "Br 4p": {"electrons_per_atom": 5.3, "centre_eV": -1.68, "lower_mark_eV": -3.3, "upper_mark_eV": -0.4}}, "shares_within_0.3_eV_of_the_valence_band_top_percent": {"Br 4p": 100}, "shares_within_0.3_eV_of_the_conduction_band_bottom_percent": {"Nb 4d": 68, "Br 4p": 28, "the rest": 4}, "shares_of_the_highest_filled_state_percent": {"Br 4p": 100}, "shares_of_the_lowest_empty_state_percent": {"Nb 4d": 71, "Br 4p": 23, "the rest": 5}}, "structure": {"cell": {"a": 10.413}, "sites": [["Rb", "4a", 0, 0, 0], ["Nb", "4c", 0.25, 0.25, 0.25], ["Br", "24g", 0.0073, 0.25, 0.25]], "relaxed_in": "r²SCAN+rVV10", "starting_structure": "a calculated one, made by putting other elements into a structure from the Materials Project or the Crystallography Open Database and relaxing it with the learned potential PET-OMat"}, "ground_state": {"method": "r²SCAN+rVV10", "program": "our DFT code", "energy_above_hull_meV_per_atom": 30, "magnetic_order": "none"}, "notes_on_the_results": {"notes": ["Part of Nb 4d lies far down, among the s bands, which pull its lower mark down to −9.1 eV, and can pull its centre too, which comes out at −3.14 eV, so neither is given as a value.", "The highest energy at which Rb 4p holds most of the states is −9.46 eV, and the next band begins 5.25 eV above that.", "The remaining notes are on the crystal's structure and ground state.", "The crystal lies 30 meV per atom above another structure of this formula, one built by analogy with a form of RbNbCl₆, in space group C2/c."]}, "run_times": {"this_property": ["Our DFT code, r²SCAN+rVV10 single point with density of states (8 atoms, 4×4×4 k-mesh, 9×9×9 k-mesh for the density of states): 12 s on 16 vCPUs (AMD EPYC)."]}}